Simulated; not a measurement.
{"formula": "YbPd2SiP", "space_group": "I4mm", "property": "Bader charges", "method": {"name": "r²SCAN, with Bader's analysis of the density", "program": "our DFT code", "known_error": "In our tests on over 100 crystals, our DFT code's and VASP's mean charges of an element differed by 0.01 e in the median, and by about 0.3 e at most, in perchlorates, where our DFT code's match a calculation with all the electrons."}, "notes": ["A Bader charge is not an oxidation state: in a salt it's usually smaller, and in an alloy it also counts how the atoms share the space.", "Our own script averages the atoms' charges, and gives any maximum of the density on a bond between two like atoms of a non-metal or metalloid to those atoms.", "Electrons between the atoms, as in an electride, count as an atom's unless the density has a maximum there.", "The values leave out spin–orbit coupling.", "The remaining notes are on the crystal's structure and ground state.", "r²SCAN binds trivalent Yb too weakly, by about 0.6 eV for each Yb atom beyond its usual error, and divalent YbCl₂ by 0.4, in our tests against measurement. It also puts Yb's filled 4f levels too high, which narrows the gap of a compound of divalent Yb or closes it."], "caution": "The crystal's structure or ground state is in some doubt; see the notes after the results.", "values": {"mean_charges_e": {"Yb": 1.51, "Pd": -0.53, "Si": 0.71, "P": -1.16}, "mean_basin_volumes_Å3": {"Yb": 15.2, "Pd": 17.8, "Si": 12.6, "P": 19.6}}, "structure": {"cell": {"a": 4.084, "c": 9.95}, "sites": [["Yb", "2a", 0, 0, 0], ["Pd", "4b", 0, 0.5, 0.2493], ["Si", "2a", 0, 0, 0.3811], ["P", "2a", 0, 0, 0.6043]], "relaxed_in": "r²SCAN", "starting_structure": "a calculated one from the Open Quantum Materials Database"}, "ground_state": {"method": "r²SCAN", "program": "our DFT code", "energy_above_hull_meV_per_atom": 9, "magnetic_order": "none"}, "notes_on_the_results": {"notes": ["The remaining notes are on the crystal's structure and ground state.", "Spin–orbit coupling takes the ground state's density of states at the Fermi level from 0.63 to 1.12 per eV per atom. So large a change may come from a sharp peak, and is then unreliable."]}, "run_times": {"this_property": ["Our DFT code, r²SCAN single point with Bader charges (5 atoms, 1,152 k-points): 34 s on 4 vCPUs (Intel Xeon)."]}}